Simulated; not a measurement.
{"formula": "Sm3IrO7", "space_group": "Pm", "property": "surface energy and band edges", "of": {"face": "(1 2 -1)", "terminations": ["O, with O at 0.49 Å and O at 0.82 Å beneath it as cut", "O, with O at 0.31 Å and O at 0.49 Å beneath it as cut"]}, "method": {"name": "r²SCAN on a slab", "program": "our DFT code", "known_error": "Magnets with a gap are untested, and on ten faces of other crystals ionisation energies were on average 0.8 eV too low in r²SCAN and 0.4 eV off in HSE06, and up to 1.7 and 1.1 too low."}, "notes": ["The slab was started in the crystal's magnetic order, and no other was tried at the face.", "The moments are sizes, for each element's outermost atoms, however deep those lie. Each is within a sphere whose radius is about 0.4 of its atom's shortest bond, so a change in that bond at the face changes the value by that alone.", "The slab's two sides differ, so its energy and stress are their means, and any pair of numbers is in the order of the terminations.", "The slab's atoms weren't shaken in DFT, so any distortion that orders the orbitals at the face may have been missed. In our tests with a U on six faces whose ions have a choice of orbitals, shaking lowered two surface energies, by 12 and 23%.", "The band edges leave out the 4f levels of Sm, which may really lie in the gap and set the ionisation energy or the affinity.", "The slab is bare and stoichiometric. A learned potential (PET-OMat) chose its cut and starting positions, from which r²SCAN relaxed it, with its middle held. A reconstruction may have been missed.", "The values leave out spin–orbit coupling.", "The remaining notes are on the crystal's structure and ground state.", "The crystal's structure is within 0.1 Å of space group Amm2.", "Sm is calculated as trivalent, with its 4f electrons held in the core, so their moment and levels are left out. Its PAW file is pslibrary's, regenerated with an added f projector that was set by agreement with VASP.", "Sm's empty 4f level may really lie below the conduction band, and narrow the gap.", "The ground state's values with spin–orbit coupling are our DFT code's without it, plus the changes that VASP finds in r²SCAN, since our DFT code can't add it with our PAW files that hold 4f electrons in the core.", "The magnetic orders were compared without spin–orbit coupling, which is strong on Ir, and can change which is lowest.", "r²SCAN can choose the wrong magnetic order, or give one to a crystal that really has none."], "caution": "Some of these results are doubtful; see the notes after them.", "structure": {"cell": {"a": 6.514, "b": 7.409, "c": 6.598, "beta": 110.17}, "sites": [["Sm", "1a", 0, 0, 0], ["Sm", "1a", 0.4374, 0, 0.5607], ["Sm", "1b", 0.0452, 0.5, 0.1458], ["Sm", "1b", 0.5935, 0.5, 0.6074], ["Sm", "2c", 0.5547, 0.2471, 0.1165], ["Ir", "2c", 0.0136, 0.2517, 0.5728], ["O", "1a", 0.1055, 0, 0.6699], ["O", "1a", 0.3648, 0, 0.1954], ["O", "1a", 0.6261, 0, 0.9198], ["O", "1b", 0.4145, 0.5, 0.239], ["O", "1b", 0.6681, 0.5, 0.9675], ["O", "1b", 0.9176, 0.5, 0.4743], ["O", "2c", 0.0591, 0.291, 0.8787], ["O", "2c", 0.3123, 0.2933, 0.6073], ["O", "2c", 0.7005, 0.2108, 0.5148], ["O", "2c", 0.9462, 0.2124, 0.2545]], "relaxed_in": "r²SCAN", "starting_structure": "a calculated one from the Materials Project", "slab": {"atoms": 264, "thickness_A": 18.3, "surface_cell": {"a": 13.06, "b": 15.01, "gamma": 89.4}}}, "values": {"mean_surface_energy_J_per_m2": 1.14, "ionisation_energy_eV": [5.57, 4.54], "electron_affinity_eV": [5.23, 4.19], "mean_tensile_surface_stress_averaged_over_directions_N_per_m": 1.4, "outer_atoms_move_out_from_slab_middle_A": [{"O": -0.15}, {"O": -0.11}], "moment_within_spheres_of_topmost_atoms_μB": [{"Ir": 1.0}, {"Ir": 0.83}], "their_moment_within_spheres_in_the_crystal_μB": [{"Ir": 0.8}, {"Ir": 0.8}]}, "ground_state": {"method": "r²SCAN", "program": "our DFT code", "energy_above_hull_meV_per_atom": 2, "magnetic_order_without_4f_moments": "antiferromagnetic"}, "notes_on_the_results": {"notes": ["HSE06 wasn't run on this slab, and so gives no band edges, but it gives the crystal a gap of 1.54 eV.", "The cut breaks 14.3 Sm–O (2.35 to 2.58 Å) and 2.0 Ir–O (1.98 to 2.00 Å) bonds per nm², besides 1.0 Sm–O (3.29 Å) contacts, for the two new faces together.", "Another cut of this face, which the learned potential puts about as low or lower, wasn't calculated to the end or failed a check.", "The remaining notes are on the crystal's structure and ground state.", "The crystal's relaxation began in space group Cmcm with 22 atoms in the primitive cell, and didn't keep that symmetry.", "The pattern of the opposed spins is in doubt, since the order that was lowest in rougher runs seems to lack a change of structure by which the ground state gained.", "The ground state's band edges weren't searched for again with spin–orbit coupling, so its gap with that may be too wide.", "Without a U, the gap in r²SCAN of a compound with moments on an open d shell can be several times too narrow.", "By the formula's charges, its Ir has four 5d electrons, and in an octahedron spin–orbit coupling usually leaves such an ion with no moment (J = 0). So the real crystal may well have no moments on Ir, and no order of them. In our tests K₂OsBr₆ and Ba₂YIrO₆ kept their moments even with the coupling, though both are really non-magnetic (Warzanowski et al., doi:10.1103/PhysRevB.108.125120, 2023; and Hammerath et al., arXiv:1707.06027, 2017)."]}, "run_times": {"this_property": ["The learned potential PET-OMat, first guess at the structure, which DFT may not use (44 atoms): 19 s on 4 vCPUs (AMD EPYC).", "The learned potential PET-OMat, screening and relaxations of candidate slabs, 5 runs: from 3.1 min (at most 96 atoms, 1 face) to 8.9 min (at most 200 atoms, 8 faces) on 16 vCPUs, summing to 24 min.", "Our DFT code, r²SCAN single point, 25 runs (spin-polarised): from 56 s (44 atoms, 60 k-points) to 16 min (132 atoms, 36 k-points, cell with vacuum) on 16 vCPUs, summing to 3.3 h.", "Our DFT code, r²SCAN single point, 4 runs (132 atoms, spin-polarised, cell with vacuum): from 13 min (36 k-points) to 44 min (45 k-points) on 32 vCPUs (Intel Xeon), summing to 1.7 h.", "Our DFT code, r²SCAN relaxation in a fixed cell, 7 runs (spin-polarised, cell with vacuum): from 3.5 min (88 atoms, 8 k-points, 8 steps) to 16 min (132 atoms, 18 k-points, 7 steps) on 16 vCPUs (AMD EPYC), summing to 61 min.", "Our DFT code, r²SCAN relaxation in a fixed cell, 2 runs (264 atoms, 4 k-points, spin-polarised, cell with vacuum): 9.5 min (7 steps) and 43 min (10 steps) on 32 vCPUs.", "Our DFT code, r²SCAN single point with band energies, 4 runs (spin-polarised): from 15 s (22 atoms, 36 k-points, bands at 1 k-point) to 26 min (264 atoms, 6 k-points, bands at 14 k-points, cell with vacuum) on 16 vCPUs (AMD EPYC), summing to 38 min.", "Our DFT code, r²SCAN single point with band energies, 2 runs (spin-polarised, cell with vacuum): 37 min (132 atoms, 45 k-points, bands at 17 k-points) and 39 min (264 atoms, 6 k-points, bands at 14 k-points) on 32 vCPUs (Intel Xeon).", "Our DFT code, HSE06 single point with band energies (22 atoms, 36 k-points, bands at 7 k-points, spin-polarised): 19 min on 16 vCPUs (Intel Xeon).", "Our DFT code, HSE06 single point, unfinished, 2 runs (88 atoms, spin-polarised, cell with vacuum): 5.0 h (6 k-points) and 8.3 h (8 k-points) on 32 vCPUs (Intel Xeon).", "Together these used 641 vCPU-hours.", "These runs were for 8 cuts of its faces together."]}}